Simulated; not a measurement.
{"formula": "PdF4", "space_group": "P2_12_12_1", "property": "effective masses", "method": {"name": "r²SCAN without spin–orbit coupling or phonons, as the bare bands' conductivity masses, averaged over each edge's carriers at 300 K", "program": "The DFT code and BoltzTraP2 26.3.1"}, "notes": ["A carrier's mass is the harmonic mean over directions.", "The distance to the next band is the least at one k-point, among the states within 0.1 eV of the edge."], "caution": "Some of these results are doubtful; see the notes after them.", "structure": {"cell": {"a": 4.908, "b": 5.461, "c": 9.118}, "sites": [["Pd", "4a", 0.1587, 0.1314, 0.121], ["F", "4a", 0.031, 0.8717, 0.7352], ["F", "4a", 0.0158, 0.8425, 0.2219], ["F", "4a", 0.1822, 0.0839, 0.4911], ["F", "4a", 0.1811, 0.608, 0.5068]], "relaxed_in": "r²SCAN", "starting_structure": "a calculated one from the Open Quantum Materials Database"}, "values": {"electron_mass_mₑ": 7.6, "electron_masses_by_direction_mₑ": {"along b": 4.9, "along c": 8.8, "along a": 13}, "electron_density_of_states_mass_mₑ": 7.0, "effective_density_of_conduction_states_at_300_K_per_cm3": 4.7e+20, "conduction_bottom_at": "Γ", "distance_to_the_next_conduction_band_eV": 0.0, "hole_mass_mₑ": 7.3, "hole_masses_by_direction_mₑ": {"along b": 4.0, "along a": 10, "along c": 16}, "hole_density_of_states_mass_mₑ": 7.0, "effective_density_of_valence_states_at_300_K_per_cm3": 4.7e+20, "valence_top_at": "Γ", "distance_to_the_next_valence_band_eV": 0.0}, "ground_state": {"method": "r²SCAN", "program": "dft", "energy_above_hull_meV_per_atom": 47, "magnetic_order": "none"}, "notes_on_the_results": {"notes": ["The gap of these bands, 1.06 eV, is well under HSE06's with spin–orbit coupling, 2.76, so their edges may be other states than the real ones, or have other shapes.", "The remaining notes are on the crystal's structure and ground state.", "The crystal lies 47 meV per atom above another structure of this formula, one from the Materials Project in space group I4_1md.", "In our tests on compounds of Rh, Ir, Pd, Pt or Au with oxygen or a halogen, so narrow a gap in r²SCAN was typically 45 to 65% narrower than HSE06's, which may itself be too wide."], "on_the_method": {"known_error": "We have no test on bands as narrow as its electrons' and holes', whose masses depend strongly on the functional, and whose real carriers often hop as small polarons."}}, "run_times": {"this_property": ["r²SCAN single point with band energies, 5 runs (20 atoms, 36 k-points): from 16 s (bands at 50 k-points) to 59 s (bands at 320 k-points) on 16 vCPUs, summing to 2.8 min.", "BoltzTraP2, band interpolation and Boltzmann transport (20 atoms, 10 bands, 398 irreducible k-points): 6 s on 4 vCPUs (Intel Xeon).", "Together these used 45 vCPU-minutes."]}}